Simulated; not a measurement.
{"step": "RuO(OH)* → RuO* + OH*", "face": "Ru(10-11)", "about": "Part of a network of reactions for the thermal atomic layer deposition of Ru on itself. The slab was cut from the crystal at rev-vdW-DF2's lattice (a = 2.711, c = 4.276 Å), and is 6.5 Å thick, with its lowest 50% of atoms held. In rev-vdW-DF2 its surface energy is 10% above that of the lowest face that was tried, (0001). In rev-vdW-DF2's tests of this slab with Cl, CO and an adatom, a finer k-mesh than the energies' moved an energy of adsorption by up to 0.02 eV (1.0%), a wider cell (where the site was the same) by 0.008 eV (0.4%), and more held layers by 0.09 eV (4.8%), where the percentages are of those energies' mean size.", "method": "Plane-wave PAW DFT in our DFT code. rev-vdW-DF2 made the structures and vibrations, from starts that learned potentials proposed, and r²SCAN+rVV10, optB88-vdW and RPBE are single points on those structures. optB88-vdW is close kin to rev-vdW-DF2, so their agreement shows little, and RPBE has no dispersion, so it binds large fragments too weakly. A star marks what is adsorbed. Each fragment is alone in its cell on a clean face, where a film that grows is crowded and rough. Energies are electronic, with no zero-point energy unless they say so. The slab is Ru56, with its lowest 28 atoms held, in a cell of 0.93 nm² by 22.5 Å, with a dipole correction. Its k-mesh is 2×2 shifted for structures and 3×3 for energies, which are extrapolated from a Gaussian smearing of 0.2 eV. Each energy had a search for lower electronic states. rev-vdW-DF2's also tested for a magnet, and the other methods have spin only where it found one. Wavenumbers are with the slab held still, so by the reduced mass the stretch of a bond to one of its atoms is too low, by up to about half where that atom is much the lighter. Reactants and products are each at their lowest found, and apart, from runs that aren't among those timed here. Atoms count as bonded within 1.22 times the sum of their covalent radii plus 0.1 Å, and hollows of different stacking aren't told apart.", "search": "The learned potential PET-MAD began 18 scans and 40 guesses with the bonds half made, and refined the lowest, which it also tried at 24 other places. Another learned potential climbed from 32 copies of the lowest tops. DFT tried 3 of the lowest paths, and a lower one may exist. Moves between sites and conformers are taken to be faster than the step. One calculator jumped between all these structures, which is the likely cause of any warning on its trajectory's energy.", "known_errors": ["Against 15 barriers of small molecules on Ru, Rh, Ir and NiAl, derived from measurements (three are those of functionals that match molecular beams, one of them RPBE), the mean absolute error was 0.41 eV (46% of the mean size) in rev-vdW-DF2, 0.50 (55%) in r²SCAN+rVV10, 0.35 (39%) in optB88-vdW and 0.16 (18%) in RPBE. On average rev-vdW-DF2 put the 7 from the gas 0.56 eV (77%) too low, the 5 splittings on the surface 0.29 eV (31%) too low and the 3 recombinations 0.28 eV (22%) too high. In rev-vdW-DF2, 29 differences between them of over 0.2 eV (0.87 on average) were 58% off, and 86% had the right sign. So rev-vdW-DF2 missed our pass mark (0.2 eV and 25%, with differences under 50% off and 85% right in sign). RPBE met it. Trends between faces are barely tested. No measured case had a halogen, a precursor or a large ligand, or was on Mo or a silicide.", "In all 26 whole reactions that were checked against tabulated enthalpies (of metal halides, carbonyls and RuO₄), all four methods put the way from the gaseous precursor to the film too far uphill, by a mean 1.6 to 1.9 eV a molecule (47% to 57% of the mean size). Their spread doesn't show this error, and how it's shared among the steps is unknown.", "A random 162 steps were searched again on PET-MAD alone, about three times as hard and from another seed. In rev-vdW-DF2 its top was over 0.1 eV lower (about 14% of a typical barrier) in 24, and that much higher in 11. Only 10 of the lower ones were converged saddles that lead to the products, and those were at most 0.5 eV lower.", "As a test of the program alone, VASP made r²SCAN+rVV10 single points on the same structures for 1099 steps of smaller fragments without spin. Its barriers differed from our DFT code's by a mean 0.004 eV (0.6% of their mean size), and by at most 0.03."], "outcome": "The top is a saddle that was converged on DFT's forces, with a negative curvature along its mode. DFT relaxations from its two sides gave the structures before and after it. Those could stop at 0.05 eV/Å, so either may be a shelf and no true minimum.", "top_above_the_reactants_eV": {"rev-vdW-DF2": 0.67, "r²SCAN+rVV10": 0.67, "optB88-vdW": 0.66, "RPBE": 0.66, "range": "0.01 eV, 2% of their mean size (0.01 eV without RPBE)"}, "reaction_energy_eV": {"rev-vdW-DF2": 0.13, "r²SCAN+rVV10": 0.07, "optB88-vdW": 0.18, "RPBE": 0.21, "range": "0.14 eV, 95% of their mean size (0.11 eV without RPBE)", "signs": "agree"}, "rates": {"about": "By transition-state theory, at kT/h over the highest in free energy of the top and the two sides, with no tunnelling, diffusion or count of equivalent paths. Where two fragments meet, a constant is per site, and is to be multiplied by both coverages. The adsorbate's atoms vibrate harmonically on a rigid slab, with imaginary modes and those under 50 cm⁻¹ raised to that, which understates the entropy of what is loosely bound.", "°C": [200, 300, 400], "forward": {"rev-vdW-DF2_zero_point_change_to_the_top_eV": -0.04, "rev-vdW-DF2_prefactor_over_the_top_at_300_°C_per_s": "9.2e+12", "log10_rate_constant_per_s": {"rev-vdW-DF2": [6.2, 7.4, 8.3], "r²SCAN+rVV10": [6.2, 7.4, 8.3], "optB88-vdW": [6.3, 7.5, 8.3], "RPBE": [6.2, 7.5, 8.3], "range": [0.1, 0.1, 0.0], "range_without_RPBE": [0.1, 0.1, 0.0]}}, "backward": {"rev-vdW-DF2_zero_point_change_to_the_top_eV": -0.02, "rev-vdW-DF2_prefactor_over_the_top_at_300_°C_per_s": "8.0e+12", "log10_rate_constant_per_s": {"rev-vdW-DF2": [7.4, 8.3, 9.0], "r²SCAN+rVV10": [6.7, 7.8, 8.6], "optB88-vdW": [7.9, 8.8, 9.4], "RPBE": [8.2, 9.1, 9.7], "range": [1.5, 1.3, 1.1], "range_without_RPBE": [1.2, 1.0, 0.8]}}}, "in_rev-vdW-DF2": {"apart": {"RuO(OH)*": "Ru to 4 Ru; O to 1 Ru; O to 2 Ru", "RuO*": "Ru to 4 Ru; O to 2 Ru", "OH*": "O to 3 Ru"}, "along_the_path": {"before": {"eV_against_the_top_on_the_structures_mesh": -0.68, "parting_Ru1–O2_Å": 2.07, "bonded": "Ru to 4 Ru; O to 1 Ru; O to 2 Ru"}, "top": {"eV_against_the_top_on_the_structures_mesh": 0.0, "parting_Ru1–O2_Å": 2.7, "bonded": "Ru to 4 Ru; O to 2 Ru (×2)"}, "after": {"eV_against_the_top_on_the_structures_mesh": -0.34, "parting_Ru1–O2_Å": 3.73, "bonded": "Ru to 4 Ru; O to 2 Ru (×2)"}}, "at_the_top": {"bonds_to_the_slab_Å": {"Ru1–Ru(s)": [2.4, 2.45, 2.64, 2.69], "O2–Ru(s)": [2.13, 2.3], "O4–Ru(s)": [2.04, 2.05]}, "own_bonds_Å": {"O2–H3": 0.98, "Ru1–O4": 1.95}, "bader_charge_e": -1.0, "bader_charges_e": {"Ru1": 0.38, "O2": -1.08, "H3": 0.55, "O4": -0.85}, "work_function_eV": {"clean": 5.2, "with_it": 4.75}, "d_band_centre_of_the_bonded_atoms_when_clean_eV": -1.38, "largest_move_of_a_slab_atom_Å": 0.16, "wavenumbers_cm-1": "164i 101 136 170 185 318 373 381 535 590 615 3570", "structure_Å": "Ru1 0.00 0.00 1.48; O2 2.45 -1.12 1.71; H3 3.09 -1.02 2.44; O4 -1.94 0.07 1.68; Ru(s) 0.78 1.53 -0.26; Ru(s) 0.72 -1.39 -0.34; Ru(s) -1.88 -1.29 0.16; Ru(s) -1.85 1.44 0.16; Ru(s) 3.01 -2.61 0.05; Ru(s) 3.00 0.07 0.03"}}, "run_times": ["a search for a fragment's poses with the learned potential PET-MAD (60 atoms): 389 s on 16 vCPUs (Intel Xeon).", "a search for a step's saddles with the learned potential PET-MAD (60 atoms): 972 s on 16 vCPUs (Intel Xeon).", "rev-vdW-DF2 search for a saddle and its ends in our DFT code, with the learned potential PET-MAD choosing the steps, 2 runs (60 atoms): 377 to 564 s each on 16 vCPUs (AMD EPYC).", "rev-vdW-DF2 relaxation of a slab in our DFT code (56 atoms): 27 s on 16 vCPUs (AMD EPYC).", "rev-vdW-DF2 single point on a slab in our DFT code, with a search for lower electronic states, 3 runs (56 to 60 atoms): 19 to 218 s each on 16 vCPUs (AMD EPYC).", "r²SCAN+rVV10 single point on a slab in our DFT code, with a search for lower electronic states, 2 runs (56 to 60 atoms): 109 to 134 s each on 16 vCPUs (AMD EPYC).", "optB88-vdW single point on a slab in our DFT code, with a search for lower electronic states, 2 runs (56 to 60 atoms): 45 to 107 s each on 16 vCPUs (AMD EPYC, Intel Xeon).", "RPBE single point on a slab in our DFT code, with a search for lower electronic states, 2 runs (56 to 60 atoms): 29 to 65 s each on 16 vCPUs (AMD EPYC, Intel Xeon).", "searches for saddles and their ends with a learned potential, and not DFT (60 atoms): 14 s on one shared H100.", "rev-vdW-DF2 force constants of an adsorbate by finite differences in our DFT code (60 atoms): 269 s on 16 vCPUs (AMD EPYC)."]}